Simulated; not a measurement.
{"formula": "CoAl2Cl8", "space_group": "C2/c", "property": "lattice thermal conductivity", "of": {"temperature_K": 600}, "method": {"name": "the phonons' Boltzmann equation with three-phonon, four-phonon and isotope scattering but none by spins, and wave-like tunnelling between branches, on forces from r²SCAN+U+rVV10", "program": "The DFT code, phono3py 4.13 and FourPhonon 1.3, with our own scripts for the force constants", "known_error": "In our tests near 300 K, some in PBEsol, crystals that were too anharmonic for this method or had imaginary modes came out at 0.3 to 4 times the measured value."}, "notes": ["The crystal is taken as perfectly ordered, and any mixing of its elements on one kind of site, as in a solid solution, would usually lower the conductivity, and greatly if their masses differ widely.", "The forces are those of the antiferromagnetic state that was calculated, at 0 K. Heat that the spins carry is left out, and so is their scattering of phonons. That scattering would lower the lattice's part, above all where the spins are disordered. In our test at 300 K, MnF₂, MnO and MnTe, and NiO and Fe₂O₃ with a U, came out at 0.7 to 1.4 times their measured conductivities, but Cr₂O₃ at 3.4 times.", "An element's sites are numbered in the order in which the structure lists them.", "Wavevectors q are in the reciprocal axes of the conventional cell.", "The remaining notes are on the crystal's structure and ground state.", "In our tests on five chlorides and bromides, the gap in r²SCAN with a U was up to 1.5 eV too narrow.", "r²SCAN+U+rVV10 can choose the wrong magnetic order, or give one to a crystal that really has none."], "caution": "Some of these results are doubtful; see the notes after them.", "structure": {"cell": {"a": 16.837, "b": 7.454, "c": 11.563, "beta": 131.39}, "sites": [["Co", "4e", 0, -0.0076, 0.25], ["Al", "8f", 0.089, 0.2528, 0.5347], ["Cl", "8f", 0.0698, 0.2318, 0.1895], ["Cl", "8f", 0.0863, 0.2475, 0.7197], ["Cl", "8f", 0.1556, 0.0084, 0.5254], ["Cl", "8f", 0.1667, 0.4863, 0.5554]], "relaxed_in": "r²SCAN+U+rVV10 (U = 2.3 eV on Co)", "starting_structure": "a calculated one from the Materials Project"}, "values": {"conductivity_W_per_m_K": null}, "ground_state": {"method": "r²SCAN+U+rVV10", "program": "dft", "energy_above_hull_meV_per_atom": 28, "magnetic_order": "antiferromagnetic", "kind_of_order_is_decided_in_this_method": false}, "notes_on_the_results": {"notes": ["Those differ slightly, which adds to the error of any difference between the runs, and can by itself fail a check.", "The conductivity isn't settled, since at 600 K the calculated widths of its phonons are on average 9.1% of their frequencies, and we trust this perturbation theory only up to 8%. Without four-phonon scattering, whose calculated rates are unsure once they are so high, the mean width would be 5.4%. The fitted force constants give no imaginary phonon.", "Much of the heat would pass by tunnelling between modes, which this method overestimates in a crystal of weakly bound layers, chains or molecules. The solution itself came to 0.48 W/(m K), as a mean over directions. That and the figures below may be far off, and count as no values. In our tests, crystals that were too anharmonic mostly came out at 0.4 to 0.9 times their measured conductivities, but CuI at 4 times. The force constants were fitted to the forces in 70 randomly displaced supercells, with Born charges found by perturbation theory with PBEsol+U, on the crystal as relaxed in that, with a U of 3.32 eV on Co.", "By direction, the solution came to 0.51 W/(m K) along a, 0.36 along b and 0.84 along c, and its principal values are 0.25, 0.36 and 0.84. The lowest lies along the normal to b and c. The lowest isn't settled, since much of it is tunnelling between modes, which this method overestimates across weakly bound layers or chains. The middle principal value, 0.36, may be too high, since 53% of it is tunnelling between modes, which this method overestimates across weakly bound chains or molecules.", "The heat capacity is 1.62 MJ/(m³ K). In displacements as large as classical thermal motion's, the cubic forces are 28% of the harmonic ones. The strongest bonds set that figure, which says little of a loosely held atom. Over all the modes, most of which carry little heat, the phonons' widths are on average 9.1% of their frequencies, and would be 5.4% without four-phonon scattering. Four-phonon collisions make 28% of the scattering of those that carry the heat.", "Half of the heat is carried by phonons below 31 cm⁻¹, and nine tenths below 165, in a spectrum that reaches 574 and whose widest gap runs from 350 to 437. Half is carried by free paths of over 3.7 nm, in modes that hold 1.1% of the heat capacity. Half is carried by phonons that are faster than 1.9 km/s, and half by those that live longer than 2.0 ps. These medians follow whichever modes still carry the heat, so more scattering can raise them.", "By frequency, in steps of 50 cm⁻¹ from zero, the shares of the heat are 71, 14, 4, 3, 1, 0, 0, 0, 0 and 5%, with 2% above 500. By branch, counted from the lowest at each wavevector, the first 6 carry 20, 22, 25, 3, 9 and 1%, and the other 60 together 21%.", "These are the 8 modes with the largest shares of the heat on this mesh of 270 wavevectors, each with its number of equivalent wavevectors, its frequency, speed and lifetime, and their joint share: branch 3 at q = (0, 0, 1/5), ×2, 27 cm⁻¹, 3.8 km/s, 5.0 ps, 3.4%; branch 3 at q = (0, 1/9, 1/5), ×4, 29 cm⁻¹, 3.5 km/s, 3.3 ps, 3.1%; branch 3 at q = (1/3, 0, −1/5), ×2, 28 cm⁻¹, 4.1 km/s, 3.7 ps, 2.7%; branch 3 at q = (1/3, 1/9, −1/5), ×4, 31 cm⁻¹, 3.8 km/s, 2.7 ps, 2.6%; branch 3 at q = (0, 1/9, 0), ×2, 13 cm⁻¹, 2.5 km/s, 13 ps, 2.2%; branch 2 at q = (0, 1/9, 0), ×2, 10 cm⁻¹, 2.1 km/s, 17 ps, 2.0%; branch 1 at q = (1/3, 1/9, −1/5), ×4, 13 cm⁻¹, 1.7 km/s, 7.5 ps, 1.6%; branch 1 at q = (0, 1/9, 1/5), ×4, 16 cm⁻¹, 1.9 km/s, 6.0 ps, 1.6%. The modes nearest Γ also stand for the longer waves that the mesh misses, so their shares, and those of the lowest frequencies, depend on the mesh. The four-phonon rates are sampled at random, so the lifetime and share of a mode that is scattered mostly that way can be far off.", "It would be 28% higher without four-phonon scattering, the same with one isotope of each element, and the same by relaxation times, which treat every collision as resisting the flow. Tunnelling between modes gives 47% of it, or 0.23 W/(m K), which is left out of the shares of the heat above. Our own correction for the longest sound waves, which phono3py's mesh samples poorly, gives 7% of the conductivity. In grains of 100 nm, whose walls scatter every phonon, it is 0.46 W/(m K), or 96% as much. That includes 0.23 W/(m K) of tunnelling, which was calculated again with the walls' scattering added to the modes' widths. Of the heat in those grains, tunnelling aside, half is carried below 33 cm⁻¹ and nine tenths below 181, and the lowest three branches carry 65%. Tunnelling isn't calculated again for the mean values without four-phonon scattering and with one isotope of each element, but is held at 0.23 W/(m K).", "By the fitted force constants, the lowest optical mode at Γ is 53 cm⁻¹, with 72% of its kinetic energy on Cl (27% on Cl3 and 24% on Cl4) and 26% on Co; and the lowest mode of the waves that double the cell, at the zone-boundary point q = (1, 0, 0), is 22 cm⁻¹, moving the atoms mostly along b, with 71% of its kinetic energy on Cl (19% on Cl3 and 18% on Cl4), 15% on Co and 14% on Al. Under 40 cm⁻¹ the fit can be off by tens of cm⁻¹, and can hide a weak instability. A mode can be low because its atoms are heavy, so these shares needn't show which atom is held most loosely.", "At 600 K its phonons are strongly damped. Heat then also shifts their frequencies, which is left out, and can change the value by a third or more.", "A separate calculation of its harmonic spectrum, by frozen waves, found no imaginary mode at its own wavevectors.", "The remaining notes are on the crystal's structure and ground state.", "The magnetic order is undecided, since the lowest states are too close to rank with confidence."]}, "run_times": {"this_property": ["Drawing of randomly displaced supercells: 2 s on 4 vCPUs (AMD EPYC).", "r²SCAN+U+rVV10 single point, 72 runs (spin-polarised): from 21 s (66 atoms, 2 k-points) to 6.2 min (110 atoms, 4 k-points) on 16 vCPUs, summing to 80 min.", "r²SCAN+U+rVV10 single point (66 atoms, 2 k-points, spin-polarised): 18 min on 16 vCPUs (AMD EPYC).", "r²SCAN+U+rVV10 single point (110 atoms, 2 k-points, spin-polarised): 21 min on 32 vCPUs (Intel Xeon).", "r²SCAN+U+rVV10 single point, with its SCF unconverged (110 atoms, 2 k-points, spin-polarised): 20 min on 16 vCPUs (AMD EPYC).", "PBEsol+U single point, 4 runs (22 atoms, spin-polarised): from 31 s (12 k-points, light settings) to 65 s (18 k-points) on 4 vCPUs, summing to 2.7 min.", "PBEsol+U search for the lowest filling of the orbitals, 2 runs (22 atoms, 9 k-points, spin-polarised, light settings): 36 to 79 s each on 4 vCPUs (Intel Xeon).", "PBEsol+U relaxation, 3 runs (22 atoms, spin-polarised): from 13 s (18 k-points, 2 steps) to 33 s (72 k-points, 2 steps) on 16 vCPUs (AMD EPYC), summing to 74 s.", "PBEsol+U single point with band energies, 2 runs (22 atoms, 72 k-points, spin-polarised): 28 s (bands at 10 k-points) and 49 s (bands at 46 k-points) on 16 vCPUs (AMD EPYC).", "PBEsol+U DFPT permittivity and Born charges with their ground state (22 atoms, 24 k-points, 48-point k-mesh for the field's response in a reduced basis, spin-polarised): 6.1 min on 16 vCPUs (AMD EPYC).", "phono3py and FourPhonon, phonon Boltzmann transport with three-phonon scattering and randomly sampled four-phonon processes, after a fit of force constants to given forces (22 atoms, 270 three-phonon q-points): 5.0 min on 16 vCPUs (AMD EPYC).", "Together these used 47 vCPU-hours."]}}